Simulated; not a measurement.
{"formula": "Hf2CuGe4", "space_group": "Cmcm", "property": "optical response and colour of a metal", "method": {"name": "r²SCAN", "program": "dft", "known_error": "In our tests on 21 metals, its reflectance near 633 nm missed the measured one by 4 percentage points in the median, but by 19 to 28 in copper, TiN and AuAl₂, and in an earlier test by 38 in VN."}, "notes": ["The spectrum is that of independent particles, without local fields or spin–orbit coupling. The free electrons' damping isn't calculated, but taken as 0.1 eV. The transitions between bands are smeared by 0.1 eV, and their lifetimes, which would smooth peaks and dips, are left out.", "A reflectance is a flat surface's at normal incidence, and the colour is that of its mirror reflection in daylight. They and ε are means over polarisations. The film is free-standing and has that mean ε, and the sunlight is AM1.5G. The sphere is far smaller than the wavelength, and a value for a range is a mean over photon energy.", "The lowest plasmon is taken as the first energy at which ε₁ rises through zero with an ε₂ under 2, or under 5 if that zero is sharp. The strongest peak of energy loss can lie far higher. Over 8 eV ε₁ often grazes zero, so the plasmon can be many eV wide, and another zero could have counted. Its energy hasn't been tested against measurement."], "structure": {"cell": {"a": 3.775, "b": 33.228, "c": 3.754}, "sites": [["Hf", "4c", 0, 0.0479, 0.25], ["Hf", "4c", 0, 0.3222, 0.25], ["Cu", "4c", 0, 0.7499, 0.25], ["Ge", "4c", 0, 0.2024, 0.25], ["Ge", "4c", 0, 0.473, 0.25], ["Ge", "4c", 0, 0.6132, 0.25], ["Ge", "4c", 0, 0.8865, 0.25]], "relaxed_in": "r²SCAN", "starting_structure": "a measured one from the Crystallography Open Database"}, "values": {"unscreened_plasma_energy_of_free_electrons_eV": 3.71, "least_unscreened_plasma_energy_over_polarisations_eV": 2.34, "polarisation_of_plasmon_and_onset": "along a", "lowest_plasmon_eV": 18.52, "interband_onset_eV": null, "reflectance_percent": {"450 nm": 50, "550 nm": 57, "633 nm": 58, "650 nm": 58}, "permittivity_at_633_nm": {"ε1": 1.9, "ε2": 28}, "interband_ε2": {"0.5 eV": 42, "0.75 eV": 45, "1 eV": 43, "1.25 eV": 32, "1.5 eV": 32, "2 eV": 27, "3 eV": 19, "5 eV": 13}, "colour_CIELAB": {"L*": 80, "a*": 0, "b*": 6, "C*": 6}, "sunlight_absorbed_by_an_opaque_piece_percent": 41, "daylight_through_a_10_nm_film_percent": 19, "width_of_hyperbolic_range_eV": 0.0, "absorption_of_a_small_sphere_in_water_um2_per_um3": {"400 to 700 nm": 12, "700 to 1350 nm": 4.0}, "mean_interband_ε2_from_800_to_2500_nm": 39}, "ground_state": {"method": "r²SCAN", "program": "dft", "energy_above_hull_meV_per_atom": 0, "magnetic_order": "none"}, "notes_on_the_results": {"notes": ["The free electrons' plasma energy is 3.71 eV (4.4 along a, 2.3 along b and 4.1 along c). The plasmon is given for light polarised along a, where the crystal conducts best. That polarisation's ε₁ first rises through zero at 0.70 eV, but with an ε₂ of 56 that is too damped to count as a plasmon. The lowest zero that is sharp, or has little loss, is the plasmon at 18.52 eV.", "For light polarised along a, the ε₂ of the transitions between bands is already over 1 at 0.3 eV, the lowest energy that is looked at, so no onset is given. A clear window, in which it stays under 1 just above the plasmon, is looked for only where the plasmon lies under 5 eV.", "At 633 nm, by axis, ε is −1.4 + 26i along a, 5.1 + 29i along b and 1.9 + 28i along c.", "The absorption of a small sphere of it in water has no strong, clear peak between 0.5 and 5 eV, but rises to 41 μm² per μm³ by 5 eV. The sphere's plasmon needs ε₁ near −3.5 and a small ε₂.", "From 0.82 eV to 1.68 eV, ε₁ is negative for one polarisation and positive for another, and that is the widest of several such stretches. But to count as hyperbolic it has to be larger in size than ε₂ in both, and no such range is 0.05 eV wide. Within that stretch it comes nearest at 1.04 eV, where ε is −9.9 + 45i along a, 26 + 37i along b and −13 + 44i along c."]}, "run_times": {"this_property": ["r²SCAN single point with independent-particle optics (14 atoms, 252 k-points, 90 empty bands): 63 min on 4 vCPUs (AMD EPYC)."]}}